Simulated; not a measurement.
{"material": "HfO2 with Ta on 6.25% of the cation sites and N on 3.12% of the anion sites, stress-free", "series": ["Fluorite oxides with 2 Ta on cation sites and 2 N on anion sites, in a cell of 32 formula units, stress-free: the host changes", "HfO2 with 2 X on cation sites and 2 N on anion sites, in a cell of 32 formula units, stress-free: the element X changes", "HfO2 with n Ta on cation sites and n N on anion sites, in a cell of 32 formula units, stress-free: the number n changes"], "method": "Plane-wave PAW DFT in our DFT code, with static nuclei, in a neutral periodic cell of 32 formula units, Hf30Ta2O62N2. Structures were searched with the learned potential PET-MAD, which also proposed the steps, and relaxed on r²SCAN+rVV10's forces at the k-point (¼, ¼, ¼). Values in r²SCAN, PBEsol and LDA are each relaxed again in that functional, on its own lattice, and HSE06's are single points on the r²SCAN+rVV10 structures. Energies, gaps and charges are taken on four k-points that include Γ, after a search for lower electronic states, which also tries spin in the main method, and in the others if the gap is narrow. A gap is between the last filled and the first empty level there, a defect's included. The smooth cutoff is centred at 570 eV, or 510 eV in HSE06. The cell's edges are free and its angles held. The polar phase's long axis is a, its polar and spacer layers alternate along b, and its polar axis is c. Space groups are those of the pure oxides. The starting state was tested for a plateau by relaxing its atoms further, towards 0.001 eV/Å, and then its cell if they moved, and any fall of over 0.5 meV per formula unit was kept. The reversed states and any minimum on a route weren't tested so. The cations are in one fixed quasi-random arrangement. Coordinations are Hoppe's effective ones, with their weighted bond lengths. The dopants' and vacancies' sites aren't searched again in the reversed state, so it can differ in energy. Uniform reversal is a climbing elastic band on which the rows of anions along c are held in step, as is the ions' net shift along a and b. The atoms are otherwise free. A barrier is its top over the starting state. That top wasn't tested for a second unstable direction, so a lower way may lie beside it. The polarisation is half the charge that a reversal moves along c, by Berry phases. Those phases, and the images' and the reversed state's energies, are at (¼, ¼, ¼). The steepest slope is the field along c at which the band's own path would run downhill throughout. Nothing is relaxed in a field, so it only estimates the intrinsic coercive field. Real films switch by nuclei and moving walls, at lower fields. The free path holds no atoms, and its barrier depends on the cell's size. It was searched with PET-MAD, on which its way between the saddles rests. The other methods have only the saddle that is highest in the main one.", "known_errors": ["The checks against measurements give mean differences, for r²SCAN+rVV10 unless another method is named. Our marks were set beforehand. A value's is in brackets, and changes between compositions or stresses have to be within 50% of their size, with 80% going the right way.", "The polarisation by the tetragonal route, against spontaneous ones inferred from Y-doped HfO2 films: 12% off on 3 values (mark 20%). This met our marks.", "That polarisation, against √3 times the remanent one of (111) HfO2 films with Ce, Y or Zr: 2.1 times as large on 5 values (mark 20%); the changes are 46% off; 2 of 2 go the right way. This missed our marks. A remanent value counts only the part of a film that is polar and switches.", "The steepest slope of a uniform reversal's energy against its polarisation, on the route where it's least, against the coercive fields along c of (111) HfO2 films with Ce, Y or Zr: 7.7 times as large on 5 values (mark 50%). This missed our marks. Films switch by nuclei and moving walls.", "Barriers have no measured values. Other dopants weren't checked, nor the effects of vacancies or strain.", "VASP's r²SCAN+rVV10 differs by 4% on 22 barriers (of 74 meV per formula unit on average).", "In undoped crystals, on 24 barriers (of 106 meV per formula unit on average), the differences from the RPA are 5% for r²SCAN+rVV10, 7% for r²SCAN, 5% for PBEsol, 9% for LDA and 12% for HSE06.", "The free path is searched twice, the second time harder, and the lower sound one is kept. ", "Our DFT code warns that the Berry phases' mesh is coarse, but 2×2×4 k-points changed 15 polarisations by 0.3% at most.", "Another quasi-random arrangement of the dopants changed 48 uniform barriers by 11% on average, and 37 meV per formula unit at most."], "starting_state": {"r²SCAN+rVV10": {"a_b_c_A": [5.229, 5.008, 5.042], "volume_per_cation_site_A3": 33.01, "by_element": {"Ta": {"coordination": 6.5, "bond_A": 2.057, "bader_charge_e": 2.96}, "Hf": {"coordination": 6.8, "bond_A": 2.132, "bader_charge_e": 2.73}, "O": {"coordination": 3.4, "bond_A": 2.127, "bader_charge_e": -1.36}, "N": {"coordination": 3.6, "bond_A": 2.095, "bader_charge_e": -1.66}}, "mean_anion_shifts_from_fluorite_A": {"tetragonal_along_a": 0.355, "polar_along_c": 0.283, "antipolar_along_c": 0.283}}, "gap_eV": {"r²SCAN+rVV10": 4.01, "HSE06": 5.03}}, "uniform_reversal": {"by the tetragonal structure": {"motion": "The threefold oxygens go back through their fluorite sites, and the same layers end polar.", "barrier_meV_per_formula_unit": {"r²SCAN+rVV10": 82.6, "r²SCAN": 78.8, "PBEsol": 78.5, "LDA": 80.9, "HSE06": 74.4}, "polarisation_uC_per_cm2": {"r²SCAN+rVV10": 53.8, "r²SCAN": 51.7, "PBEsol": 54.2, "LDA": 56.7}, "steepest_slope_as_a_field_there_and_back_MV_per_cm": {"r²SCAN+rVV10": [17.7, 21.0], "r²SCAN": [15.7, 20.1], "PBEsol": [18.2, 20.4], "LDA": [19.4, 21.3]}, "reversed_state's_energy_meV_per_formula_unit": {"r²SCAN+rVV10": -0.7, "r²SCAN": -0.7, "PBEsol": -1.2, "LDA": -1.5}, "r²SCAN+rVV10": {"tetragonal_minimum": "a distorted one, in which only 53% of the Hf and Zr that could have eight bonds keep them", "anions'_mean_travel_against_the_cations_A": 0.568, "effective_charge_of_an_anion_over_that_travel_e": -1.95, "images": {"charge_switched_uC_per_cm2": [0.0, 7.6, 15.8, 25.6, 37.2, 47.4, 55.8, 64.4, 74.2, 84.8, 93.4, 100.6, 107.5], "energy_meV_per_formula_unit": [0.0, 12.4, 41.0, 69.6, 80.2, 75.2, 70.1, 76.5, 82.7, 71.8, 42.4, 12.3, -0.7], "largest_force_left_eV_per_A": 0.03}}, "top": {"r²SCAN+rVV10": {"a_b_c_A": [5.214, 5.05, 5.058], "volume_per_cation_site_A3": 33.3, "by_element": {"Ta": {"coordination": 5.0, "bond_A": 1.978, "bader_charge_e": 2.9}, "Hf": {"coordination": 6.4, "bond_A": 2.125, "bader_charge_e": 2.73}, "O": {"coordination": 3.2, "bond_A": 2.117, "bader_charge_e": -1.36}, "N": {"coordination": 3.1, "bond_A": 2.061, "bader_charge_e": -1.66}}, "mean_anion_shifts_from_fluorite_A": {"tetragonal_along_a": 0.312, "polar_along_c": -0.103, "antipolar_along_c": -0.075}}, "gap_eV": {"r²SCAN+rVV10": 4.29, "HSE06": 5.32}}}, "with the layers changing roles": {"motion": "The spacer layers turn polar as the polar ones turn into spacers. Halfway is the Pbcn structure, or the tetragonal one where the antipolar shift vanishes.", "barrier_meV_per_formula_unit": {"r²SCAN+rVV10": 82.8, "r²SCAN": 56.1, "PBEsol": 84.0, "HSE06": 45.6}, "HSE06_along_the_band": {"about": "The r²SCAN+rVV10 top is image 8, where the start is 0. HSE06 was run on each inner image whose r²SCAN+rVV10 energy over the start is positive and exceeds 80% of HSE06's at that top, and its highest counts as its top. Its own path wasn't relaxed.", "energy_by_image_meV_per_formula_unit": {"2": 27.6, "3": 38.6, "4": 34.7, "5": 6.6, "6": -13.0, "7": 10.6, "8": 41.9, "9": 45.6, "10": 35.2}}, "polarisation_uC_per_cm2": {"r²SCAN+rVV10": 54.8, "r²SCAN": 52.6, "PBEsol": 55.3, "LDA": 57.9}, "steepest_slope_as_a_field_there_and_back_MV_per_cm": {"r²SCAN+rVV10": [14.1, 14.0], "r²SCAN": [19.8, 16.5], "PBEsol": [14.7, 14.0], "LDA": [18.8, 18.9]}, "reversed_state's_energy_meV_per_formula_unit": {"r²SCAN+rVV10": 8.4, "r²SCAN": 8.4, "PBEsol": 10.1, "LDA": 10.3}, "antipolar_shift_near_halfway_A": {"r²SCAN+rVV10": 0.4, "r²SCAN": 0.4, "PBEsol": 0.4, "LDA": 0.39}, "r²SCAN+rVV10": {"anions'_mean_travel_against_the_cations_A": 0.571, "effective_charge_of_an_anion_over_that_travel_e": -1.98, "images": {"charge_switched_uC_per_cm2": [0.0, 10.4, 21.7, 32.1, 39.8, 49.9, 55.6, 61.1, 71.5, 78.4, 88.0, 99.2, 109.7], "energy_meV_per_formula_unit": [0.0, 15.9, 47.8, 71.3, 78.1, 65.2, 54.6, 68.0, 83.0, 76.8, 54.6, 23.1, 8.4], "largest_force_left_eV_per_A": 0.03}}, "top": {"r²SCAN+rVV10": {"a_b_c_A": [5.496, 4.991, 5.106], "volume_per_cation_site_A3": 35.02, "by_element": {"Ta": {"coordination": 5.3, "bond_A": 1.987, "bader_charge_e": 2.91}, "Hf": {"coordination": 5.8, "bond_A": 2.088, "bader_charge_e": 2.73}, "O": {"coordination": 2.9, "bond_A": 2.084, "bader_charge_e": -1.36}, "N": {"coordination": 2.5, "bond_A": 1.99, "bader_charge_e": -1.63}}, "mean_anion_shifts_from_fluorite_A": {"tetragonal_along_a": 0.48, "polar_along_c": -0.099, "antipolar_along_c": 0.31}}, "gap_eV": {"r²SCAN+rVV10": 4.34, "HSE06": 5.36}}}, "across the cation planes": {"motion": "The threefold oxygens go on through a plane of cations, by the Pbcm structure. That moves charge the opposite way to the other two routes.", "barrier_meV_per_formula_unit": {"r²SCAN+rVV10": 165.1, "r²SCAN": 176.9, "PBEsol": 166.2, "LDA": 164.7, "HSE06": 193.8}, "polarisation_uC_per_cm2": {"r²SCAN+rVV10": 67.9, "r²SCAN": 69.2, "PBEsol": 67.6, "LDA": 67.3}, "steepest_slope_as_a_field_there_and_back_MV_per_cm": {"r²SCAN+rVV10": [17.7, 17.6], "r²SCAN": [18.3, 18.2], "PBEsol": [18.2, 18.2], "LDA": [19.3, 19.4]}, "reversed_state's_energy_meV_per_formula_unit": {"r²SCAN+rVV10": 5.3, "r²SCAN": 6.0, "PBEsol": 4.4, "LDA": 3.7}, "r²SCAN+rVV10": {"anions'_mean_travel_against_the_cations_A": 0.687, "effective_charge_of_an_anion_over_that_travel_e": -2.04, "images": {"charge_switched_uC_per_cm2": [0.0, 8.8, 20.6, 35.2, 51.4, 68.5, 85.0, 101.0, 115.5, 127.2, 135.8], "energy_meV_per_formula_unit": [0.0, 11.8, 48.4, 100.9, 146.8, 165.0, 148.4, 105.6, 54.7, 17.4, 5.3], "largest_force_left_eV_per_A": 0.04}}, "top": {"r²SCAN+rVV10": {"a_b_c_A": [5.254, 4.959, 4.961], "volume_per_cation_site_A3": 32.32, "by_element": {"Ta": {"coordination": 5.7, "bond_A": 2.011, "bader_charge_e": 2.93}, "Hf": {"coordination": 6.2, "bond_A": 2.115, "bader_charge_e": 2.71}, "O": {"coordination": 3.0, "bond_A": 2.095, "bader_charge_e": -1.35}, "N": {"coordination": 3.7, "bond_A": 2.081, "bader_charge_e": -1.65}}, "mean_anion_shifts_from_fluorite_A": {"tetragonal_along_a": 0.365, "polar_along_c": 0.618, "antipolar_along_c": 0.619}}, "gap_eV": {"r²SCAN+rVV10": 4.02, "HSE06": 5.0}}}}, "easiest_uniform_route": {"r²SCAN+rVV10": "by the tetragonal structure or with the layers changing roles (within 2 meV)", "r²SCAN": "with the layers changing roles", "PBEsol": "by the tetragonal structure", "LDA": "by the tetragonal structure", "HSE06": "with the layers changing roles"}, "lowest_free_path_found": {"search": "PET-MAD relaxed 14 paths, towards 3 reversed states. The one that was kept, by its r²SCAN+rVV10 top, began as the route across the cation planes, taken by single rows of oxygen. It has 4 high summits in PET-MAD, of which r²SCAN+rVV10 refined 1.", "barrier_meV_per_formula_unit": {"r²SCAN+rVV10": 62.0, "PBEsol": 59.9, "LDA": 59.7}, "PET-MAD": {"deepest_well_on_the_way_under_both_polar_states_meV_per_formula_unit": 11}, "r²SCAN+rVV10": {"barrier_eV_per_cell": 1.98, "barrier_over_the_lowest_uniform_one": 0.75, "rows_of_oxygen_at_the_top": {"under a fifth of the way": 0, "on their way": 3, "over four fifths of the way": 5}}, "top": {"r²SCAN+rVV10": {"a_b_c_A": [5.218, 4.985, 5.04], "volume_per_cation_site_A3": 32.77, "by_element": {"Ta": {"coordination": 6.4, "bond_A": 2.052, "bader_charge_e": 2.95}, "Hf": {"coordination": 6.7, "bond_A": 2.131, "bader_charge_e": 2.72}, "O": {"coordination": 3.3, "bond_A": 2.123, "bader_charge_e": -1.36}, "N": {"coordination": 3.8, "bond_A": 2.094, "bader_charge_e": -1.66}}, "mean_anion_shifts_from_fluorite_A": {"tetragonal_along_a": 0.317, "polar_along_c": 0.82, "antipolar_along_c": 0.819}}, "gap_eV": {"r²SCAN+rVV10": 4.06, "HSE06": 5.08}}}, "changes": {"from": "HfO2, stress-free", "the barrier to uniform reversal by the tetragonal structure, in meV per formula unit": {"r²SCAN+rVV10": -3.0, "r²SCAN": -5.8, "PBEsol": -1.3, "LDA": 2.0, "HSE06": -5.8, "methods_agree_on_the_sign": "too close to tell"}, "the barrier to uniform reversal with the layers changing roles, in meV per formula unit": {"r²SCAN": -9.4, "HSE06": -6.4, "methods_agree_on_the_sign": "yes"}, "the barrier to uniform reversal across the cation planes, in meV per formula unit": {"r²SCAN+rVV10": -2.6, "r²SCAN": -5.1, "PBEsol": -4.3, "LDA": -1.5, "methods_agree_on_the_sign": "too close to tell"}, "the barrier on the lowest free path found, in meV per formula unit": {"r²SCAN+rVV10": 1.1, "r²SCAN": 0.8, "PBEsol": -0.1, "LDA": 0.0, "HSE06": 0.1, "methods_agree_on_the_sign": "too close to tell"}, "the polarisation that reverses by the tetragonal structure, in μC/cm²": {"r²SCAN+rVV10": -0.1, "r²SCAN": -0.5, "PBEsol": -0.2, "LDA": -0.2, "methods_agree_on_the_sign": "too close to tell"}, "the polarisation that reverses across the cation planes, in μC/cm²": {"r²SCAN+rVV10": -0.3, "r²SCAN": -0.1, "PBEsol": -0.1, "LDA": -0.1, "methods_agree_on_the_sign": "too close to tell"}}, "r²SCAN+rVV10_structure_at_the_top_by_the_tetragonal_structure": {"cell_A": [[10.429, 0.0, 0.0], [0.0, 10.1, 0.0], [0.0, 0.0, 10.116]], "fractional_positions": {"Ta": "0.0032 0.0022 0.0220; 0.2649 0.5224 0.2929", "Hf": "0.0105 0.0044 0.5119; 0.9942 0.2362 0.2524; 0.0014 0.2421 0.7647; 0.9895 0.4917 0.0186; 0.9964 0.4963 0.5188; 0.9943 0.7464 0.2749; 0.9994 0.7477 0.7757; 0.2619 0.0118 0.2765; 0.2566 0.0006 0.7727; 0.2505 0.2609 0.0303; 0.2488 0.2577 0.5294; 0.2549 0.5084 0.7866; 0.2398 0.7454 0.0313; 0.2360 0.7473 0.5318; 0.4851 0.0053 0.0252; 0.4923 0.0055 0.5246; 0.5077 0.2509 0.2833; 0.5018 0.2567 0.7786; 0.4939 0.5076 0.0372; 0.4922 0.5143 0.5359; 0.5147 0.7443 0.2864; 0.5149 0.7478 0.7814; 0.7513 0.9982 0.2679; 0.7488 0.0000 0.7678; 0.7390 0.2344 0.0195; 0.7500 0.2378 0.5188; 0.7603 0.4938 0.2747; 0.7558 0.4938 0.7698; 0.7413 0.7422 0.0271; 0.7515 0.7461 0.5271", "O": "0.1465 0.1143 0.1351; 0.1078 0.1335 0.3871; 0.1517 0.1204 0.6414; 0.0914 0.1047 0.8862; 0.0895 0.3577 0.1244; 0.1716 0.3913 0.3907; 0.0907 0.3599 0.6263; 0.1572 0.3579 0.8773; 0.1529 0.6238 0.1714; 0.1020 0.6320 0.4110; 0.1445 0.6206 0.6632; 0.1024 0.6180 0.9135; 0.0791 0.8603 0.1241; 0.1572 0.8774 0.3821; 0.0881 0.8663 0.6342; 0.1640 0.8552 0.8755; 0.3947 0.1459 0.1506; 0.3558 0.1414 0.4025; 0.4001 0.1394 0.6505; 0.3426 0.1322 0.9023; 0.3339 0.4054 0.1466; 0.4161 0.3927 0.3903; 0.3435 0.3921 0.6452; 0.4041 0.3829 0.9013; 0.3973 0.6447 0.1519; 0.3932 0.6411 0.6595; 0.3543 0.6337 0.9074; 0.3252 0.9055 0.1119; 0.4192 0.9058 0.3575; 0.3350 0.9014 0.6101; 0.4153 0.8966 0.8638; 0.6391 0.1090 0.1380; 0.6059 0.1124 0.3887; 0.6475 0.1156 0.6360; 0.5953 0.1162 0.8883; 0.5885 0.3629 0.1377; 0.6663 0.3553 0.3823; 0.5945 0.3722 0.6416; 0.6578 0.3643 0.8874; 0.6472 0.6151 0.1570; 0.6124 0.6115 0.4080; 0.6476 0.6245 0.6571; 0.6019 0.6175 0.9082; 0.5821 0.8585 0.1252; 0.6621 0.8576 0.3831; 0.5912 0.8666 0.6314; 0.6644 0.8609 0.8823; 0.8553 0.1282 0.3838; 0.9003 0.1220 0.6319; 0.8440 0.1411 0.8735; 0.8396 0.3694 0.1283; 0.9184 0.3833 0.3711; 0.8429 0.3776 0.6253; 0.9106 0.3887 0.8691; 0.9011 0.6123 0.1505; 0.8551 0.6264 0.3968; 0.8995 0.6207 0.6472; 0.8502 0.6308 0.8960; 0.8363 0.8515 0.1616; 0.9059 0.8767 0.4026; 0.8446 0.8652 0.6584; 0.9102 0.8868 0.9036", "N": "0.3584 0.6413 0.4044; 0.8923 0.1074 0.1283"}}, "run_times": ["tighter r²SCAN+rVV10 relaxations of the phases in our DFT code, 15 runs (96 atoms): 63 to 255 s each on 8 vCPUs (AMD EPYC, Intel Xeon).", "one route's r²SCAN+rVV10 relaxations and elastic bands in our DFT code, with starts and steps from PET-MAD, 4 runs (96 atoms): 1,203 to 2,201 s each on 8 vCPUs (Intel Xeon).", "a search for paths with PET-MAD, and its r²SCAN+rVV10 saddles in our DFT code, 2 runs (96 atoms): 851 to 4,118 s each on 16 vCPUs (AMD EPYC, Intel Xeon).", "r²SCAN+rVV10 single points in our DFT code, with a search for lower electronic states and Bader charges (96 atoms): 1,701 s on 8 vCPUs (Intel Xeon).", "the phases, bands and saddle relaxed again in r²SCAN, in our DFT code, with steps from PET-MAD (96 atoms): 1,684 s on 8 vCPUs (Intel Xeon).", "tighter r²SCAN relaxations of the phases in our DFT code (96 atoms): 290 s on 8 vCPUs (Intel Xeon).", "r²SCAN single points in our DFT code, with a search for lower electronic states (96 atoms): 2,974 s on 8 vCPUs (Intel Xeon).", "the phases, bands and saddle relaxed again in PBEsol, in our DFT code, with steps from PET-MAD (96 atoms): 2,649 s on 8 vCPUs (Intel Xeon).", "tighter PBEsol relaxations of the phases in our DFT code (96 atoms): 561 s on 8 vCPUs (Intel Xeon).", "PBEsol single points in our DFT code, with a search for lower electronic states (96 atoms): 606 s on 8 vCPUs (Intel Xeon).", "the phases, bands and saddle relaxed again in LDA, in our DFT code, with steps from PET-MAD (96 atoms): 1,721 s on 8 vCPUs (AMD EPYC).", "tighter LDA relaxations of the phases in our DFT code (96 atoms): 228 s on 8 vCPUs (Intel Xeon).", "LDA single points in our DFT code, with a search for lower electronic states (96 atoms): 344 s on 8 vCPUs (Intel Xeon).", "HSE06 single points in our DFT code, with a search for lower electronic states (96 atoms): 3,199 s on 16 vCPUs (AMD EPYC).", "r²SCAN+rVV10 single points in our DFT code, with a search for lower electronic states and Berry phases (96 atoms): 2,030 s on 8 vCPUs (Intel Xeon).", "r²SCAN single points in our DFT code, with a search for lower electronic states and Berry phases (96 atoms): 2,581 s on 8 vCPUs (AMD EPYC).", "PBEsol single points in our DFT code, with a search for lower electronic states and Berry phases (96 atoms): 1,798 s on 8 vCPUs (Intel Xeon).", "LDA single points in our DFT code, with a search for lower electronic states and Berry phases (96 atoms): 1,230 s on 8 vCPUs (Intel Xeon).", "r²SCAN+rVV10 single points in our DFT code, with a search for lower electronic states, 2 runs (96 atoms): 262 to 333 s each on 8 vCPUs (Intel Xeon).", "HSE06 single points in our DFT code, with a search for lower electronic states (96 atoms): 88 s on one H100."]}